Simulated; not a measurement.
{"formula": "BaIn4I6", "space_group": "Cm", "property": "relaxed structure and formation energy", "method": {"name": "r²SCAN+rVV10", "program": "our DFT code"}, "notes": ["A learned potential took the relaxation's first steps, and DFT finished it. No distortion of lower symmetry was looked for, except any that an order of spins or orbitals brings, so the crystal may be unstable against one.", "The values with spin–orbit coupling rest on a further run, with no atom moved. All the others leave it out. In our tests on six compounds, our DFT code and VASP differed by 0.01 eV per atom on average in the coupling's effect on the formation energy.", "The hull is built from a list of measured and predicted phases of these elements, in the same method. Most of those were relaxed by a learned potential and then loosely by DFT, which in a few left the potential's cell as it was.", "A label such as In1 counts that element's sites, in the structure's order.", "The formation energy is relative to bcc Ba, fcc In and solid I₂.", "Our list of phases has no other structure of this formula, so none was compared.", "The gap of a halide in r²SCAN+rVV10 is typically 25 to 35% too narrow, by our tests."], "values": {"formation_energy_eV_per_atom": -0.883, "energy_above_hull_meV_per_atom": 68, "cohesive_energy_eV_per_atom": 2.84, "band_gap_eV": 1.72, "gap_is_direct": false, "least_direct_gap_eV": 1.75, "density_g_per_cm3": 4.92, "volume_Å3_per_atom": 41.64, "magnetic_order": "none", "formation_energy_with_spin_orbit_eV_per_atom": -0.867, "band_gap_with_spin_orbit_eV": 1.63, "least_direct_gap_with_spin_orbit_eV": 1.65, "dimensions_of_bonding": 3, "is_polar": true, "nearest_neighbours_Å": {"In–I": 3.17, "Ba–I": 3.46}, "neighbours": {"Ba": "7 I at 3.46 to 3.56 Å and 1 In at 3.87 Å", "In1": "7 I (2 at 3.22 and 5 at 3.62 to 3.89 Å, the nearest two 85° apart)", "In2": "7 I (3 at 3.17 to 3.26 and 4 at 3.66 to 3.82 Å) and 1 Ba at 3.87 Å", "In3": "6 I at 3.28 to 3.76 Å and 1 In at 3.51 Å", "I1": "5 In (2 at 3.36, 2 at 3.64 and 1 at 3.89 Å) and 1 Ba at 3.53 Å", "I2": "5 In (1 at 3.17, 2 at 3.32 and 2 at 3.76 Å)", "I3": "3 In (1 at 3.28, 1 at 3.62 and 1 at 3.82 Å) and 2 Ba at 3.46 and 3.49 Å", "I4": "5 In at 3.22 to 3.72 Å and 1 Ba at 3.56 Å"}, "lowest_mixture_of_other_formulas": [{"formula": "InI", "space_group": "Cmcm", "share_of_atoms": 0.727, "formation_energy_eV_per_atom": -0.522, "structure_is_from": "the Materials Project"}, {"formula": "BaI2", "space_group": "Pnma", "share_of_atoms": 0.273, "formation_energy_eV_per_atom": -2.096, "structure_is_from": "the Materials Project"}], "energy_above_that_mixture_meV_per_atom": 68}, "structure": {"cell": {"a": 10.767, "b": 8.601, "c": 10.518, "beta": 109.89}, "sites": [["Ba", "2a", 0, 0, 0], ["In", "2a", 0.2124, 0, 0.7468], ["In", "2a", 0.649, 0, 0.7317], ["In", "4b", 0.3358, 0.2957, 0.3685], ["I", "2a", 0.1277, 0, 0.3563], ["I", "2a", 0.5444, 0, 0.4116], ["I", "4b", 0.2728, 0.2408, 0.0444], ["I", "4b", 0.4185, 0.2533, 0.7119]], "relaxed_in": "r²SCAN+rVV10", "before_relaxation": {"source": "a calculated one from the Alexandria database", "space_group": "Cm", "cell": {"a": 10.864, "b": 8.863, "c": 10.823, "beta": 108.15}, "sites": [["Ba", "2a", 0, 0, 0], ["In", "2a", 0.2335, 0, 0.7727], ["In", "2a", 0.6498, 0, 0.7288], ["In", "4b", 0.3366, 0.2822, 0.3678], ["I", "2a", 0.1166, 0, 0.3423], ["I", "2a", 0.5504, 0, 0.4149], ["I", "4b", 0.271, 0.243, 0.0436], ["I", "4b", 0.4253, 0.2616, 0.715]]}}, "notes_on_the_results": {"notes": ["Through its 7 I, Ba shares faces with 2 In, edges with 8 In, and corners with 4 Ba and 3 In. Through its 7 I, In1 shares faces with 1 Ba and 2 In, edges with 2 Ba and 6 In, and corners with 1 Ba and 6 In. Through its 7 I, In2 shares faces with 1 Ba and 2 In, edges with 2 Ba and 6 In, and corners with 6 In. Through its 6 I, In3 shares edges with 2 Ba and 8 In, and corners with 1 Ba and 6 In (In–I–In 134 to 159°).", "No moments survive from a start with parallel spins.", "The band gap is indirect, from the zone-boundary point k = (1, 0, 0) to a point near k = (1, 0.08, −0.5). The least direct gap lies at a point near k = (1, 0.11, −0.5). Here k is in the reciprocal axes of the conventional cell."], "on_the_method": {"known_error": "On compounds with a large volume per atom in our tests, it missed measured formation enthalpies by 0.06 eV per atom and volumes by 1.7% on average. Its competing phases and elements may have used any of our builds. Put on one zero, their energies agreed within 0.13 meV per atom in nine of ten, but about one magnetic run in fifty ended in another state."}}, "run_times": {"relaxation_and_ground_state": ["The learned potential PET-MAD, first guess at the structure, which DFT may not use (11 atoms): 25 s on 4 vCPUs (Intel Xeon).", "Our DFT code, r²SCAN+rVV10 single point, 2 runs (11 atoms): 15 s (16 k-points) and 46 s (30 k-points, spin-polarised) on 4 vCPUs (Intel Xeon).", "Our DFT code, r²SCAN+rVV10 relaxation, 2 runs (11 atoms): 8 s (96 k-points, 2 steps) and 30 s (30 k-points, 10 steps) on 16 vCPUs.", "Our DFT code, r²SCAN+rVV10 single point with band energies (11 atoms, 30 k-points, bands at 43 k-points): 20 s on 16 vCPUs (Intel Xeon).", "Our DFT code, r²SCAN+rVV10 single point with band energies, 2 runs (11 atoms, 30 k-points): 29 s (bands at 10 k-points) and 32 s (bands at 12 k-points) on 4 vCPUs (Intel Xeon).", "Our DFT code, r²SCAN+rVV10+SOC single point with band energies (11 atoms, 16 k-points, bands at 10 k-points): 36 s on 16 vCPUs (Intel Xeon).", "Together these used 35 vCPU-minutes."]}}